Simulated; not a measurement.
{"formula": "Y6Bi3SbTe2", "space_group": "C2/m", "property": "relaxed structure and formation energy", "method": {"name": "r²SCAN+rVV10", "program": "our DFT code"}, "notes": ["A learned potential took the relaxation's first steps, and DFT finished it. No distortion of lower symmetry was looked for, except any that an order of spins or orbitals brings, so the crystal may be unstable against one.", "The values with spin–orbit coupling rest on a further run, with no atom moved. All the others leave it out. In our tests on six compounds, our DFT code and VASP differed by 0.01 eV per atom on average in the coupling's effect on the formation energy.", "The hull is built from a list of measured and predicted phases of these elements, in the same method. Most of those were relaxed by a learned potential and then loosely by DFT, which in a few left the potential's cell as it was.", "In our tests the cohesive energies of 22 transition metals missed by 0.4 eV per atom on average, and a compound carries its elements' errors in proportion.", "Without spin–orbit coupling, which lowers free atoms of Tl, Pb, Bi and Po, the cohesive energy is too high.", "The states at the Fermi level are averaged over about 0.1 eV.", "A label such as Y1 counts that element's sites, in the structure's order.", "The formation energy is relative to hcp Y (ferromagnetic in r²SCAN+rVV10, unlike the real metal; the moments lower that metal by about 40 meV per Y atom), rhombohedral Bi, rhombohedral Sb and trigonal Te.", "Our list of phases has no other structure of this formula, so none was compared."], "structure": {"cell": {"a": 19.189, "b": 4.405, "c": 8.796, "beta": 103.2}, "sites": [["Y", "4i", 0.164, 0, 0.5788], ["Y", "4i", 0.1649, 0, 0.0857], ["Y", "4i", 0.4986, 0, 0.7445], ["Bi", "2a", 0, 0, 0], ["Bi", "4i", 0.3315, 0, 0.6667], ["Sb", "2c", 0, 0, 0.5], ["Te", "4i", 0.3328, 0, 0.1655]], "relaxed_in": "r²SCAN+rVV10", "before_relaxation": {"source": "a calculated one from the Alexandria database", "space_group": "C2/m", "cell": {"a": 19.315, "b": 4.435, "c": 8.851, "beta": 103.2}, "sites": [["Y", "4i", 0.1634, 0, 0.5794], ["Y", "4i", 0.1649, 0, 0.0849], ["Y", "4i", 0.4989, 0, 0.7437], ["Bi", "2a", 0, 0, 0], ["Bi", "4i", 0.3314, 0, 0.6665], ["Sb", "2c", 0, 0, 0.5], ["Te", "4i", 0.3328, 0, 0.1655]]}}, "values": {"formation_energy_eV_per_atom": -1.351, "energy_above_hull_meV_per_atom": 6, "cohesive_energy_eV_per_atom": 4.81, "band_gap_eV": 0.0, "states_at_fermi_level_per_eV_per_atom": 0.31, "unenhanced_sommerfeld_coefficient_mJ_per_K2_per_mol_of_atoms": 0.72, "density_g_per_cm3": 7.05, "volume_Å3_per_atom": 30.16, "magnetic_order": "none", "formation_energy_with_spin_orbit_eV_per_atom": -1.336, "band_gap_with_spin_orbit_eV": 0.0, "states_at_fermi_level_with_spin_orbit_per_eV_per_atom": 0.31, "dimensions_of_bonding": 3, "is_polar": false, "nearest_neighbours_Å": {"Y–Sb": 3.06, "Y–Bi": 3.08, "Y–Te": 3.13}, "neighbours": {"Y1": "1 Sb at 3.06 Å, 3 Bi (2 at 3.10 and 1 at 3.13 Å) and 2 Te at 3.14 Å", "Y2": "3 Bi (1 at 3.08 and 2 at 3.09 Å) and 3 Te (2 at 3.13 and 1 at 3.14 Å)", "Y3": "2 Sb at 3.08 Å, 3 Bi (1 at 3.12 and 2 at 3.14 Å) and 1 Te at 3.15 Å", "Bi1 and Bi2": "6 Y at 3.08 to 3.14 Å [octahedron]", "Sb": "6 Y (2 at 3.06 and 4 at 3.08 Å) [octahedron]", "Te": "6 Y (2 at 3.13, 3 at 3.14 and 1 at 3.15 Å) [TeY₆ octahedron]"}, "lowest_mixture_of_other_formulas": [{"formula": "Y4Bi3Te", "space_group": "I4/mmm", "share_of_atoms": 0.667, "formation_energy_eV_per_atom": -1.272, "structure_is_from": "Alexandria"}, {"formula": "Y2SbTe", "space_group": "R-3m", "share_of_atoms": 0.333, "formation_energy_eV_per_atom": -1.527, "structure_is_by_analogy": true}], "energy_above_that_mixture_meV_per_atom": 6}, "notes_on_the_results": {"notes": ["Through its 2 Te, Y1 shares an edge with 1 Y, and corners with 8 Y (Y–Te–Y 88 to 178°). Through its 3 Te, Y2 shares edges with 3 Y, and corners with 9 Y (Y–Te–Y 90 to 178°). Through its 1 Te, Y3 shares corners with 5 Y (Y–Te–Y 88 to 178°). That count leaves out Bi and Sb.", "No lower state came from starting with parallel spins."], "on_the_method": {"known_error": "On compounds with a large volume per atom in our tests, it missed measured formation enthalpies by 0.06 eV per atom and volumes by 1.7% on average. Its competing phases and elements may have used any of our builds. Put on one zero, their energies agreed within 0.13 meV per atom in nine of ten, but about one magnetic run in fifty ended in another state."}}, "run_times": {"relaxation_and_ground_state": ["The learned potential PET-MAD, first guess at the structure, which DFT may not use (12 atoms): 13 s on 4 vCPUs (AMD EPYC).", "Our DFT code, r²SCAN+rVV10 single point (12 atoms, 24 k-points, spin-polarised): 20 s on 4 vCPUs (Intel Xeon).", "Our DFT code, r²SCAN+rVV10 single point, 4 runs (12 atoms): from 7 s (96 k-points, spin-polarised, light settings) to 28 s (288 k-points) on 16 vCPUs, summing to 55 s.", "Our DFT code, r²SCAN+rVV10 relaxation (12 atoms, 120 k-points, 5 steps): 16 s on 16 vCPUs (Intel Xeon).", "Our DFT code, r²SCAN+rVV10 single point with band energies (12 atoms, 144 k-points, bands at 204 k-points): 32 s on 16 vCPUs (Intel Xeon).", "Our DFT code, r²SCAN+rVV10 single point with density of states (12 atoms, 64 k-points, 512-point k-mesh for the density of states): 11 s on 16 vCPUs (AMD EPYC).", "Our DFT code, r²SCAN+rVV10+SOC single point with density of states (12 atoms, 64 k-points, 512-point k-mesh for the density of states): 2.1 min on 16 vCPUs (Intel Xeon).", "Together these used 66 vCPU-minutes."]}}